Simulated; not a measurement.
{"formula": "C14H18Br2N2S2", "space_group": "P-1", "property": "orbital make-up of the electronic states", "method": {"name": "r²SCAN+rVV10, with Löwdin's projections of the states", "program": "our DFT code", "known_error": "In our tests on 61 crystals, our DFT code and VASP agreed within 0.05 eV on a centre and 1 point on a share nine times in ten, but another choice of orbitals often changes a share by 10 to 60% of itself, and typically moves a centre by 0.1 eV, or by 0.3 for an early metal's d and 0.7 for a metal's p."}, "notes": ["Our DFT code projects the states on free atoms' orbitals, made orthogonal by Löwdin's method, and our own script averages over energy, so counts and shares are approximate.", "A shell's centre is the mean energy of the middle 80% of its filled states, over all its element's atoms, and its marks are the means around their 10% and 90% points. Its count includes its share of the bonds, so a formally empty shell has one too.", "Energies are from the valence-band top, and states are counted down to −12 eV. A shell may have gaps between its marks, so its centre is a mean and needn't be a level. Weight in a distant band can pull a mark far out, and the centre too.", "The shares of the highest filled and the lowest empty state are means over any states that are degenerate with them. Those within 0.3 eV can differ, since a flatter band nearby can outweigh that state.", "The rest of the states lies in shells that aren't named, such as most elements' outer s, or in no orbital, as between the atoms.", "These states are calculated without spin–orbit coupling, which would split Br 4p.", "The remaining notes are on the crystal's structure and ground state.", "In a crystal of molecules, the gap in r²SCAN+rVV10 was typically 35 to 45% narrower than by G₀W₀ in our tests."], "caution": "Some of these results are doubtful; see the notes after them.", "structure": {"cell": {"a": 4.992, "b": 8.217, "c": 9.709, "alpha": 86.68, "beta": 85.47, "gamma": 88.2}, "sites": [["C", "2i", 0.0604, 0.2661, 0.4534], ["C", "2i", 0.0911, 0.4493, 0.0381], ["C", "2i", 0.1001, 0.231, 0.6061], ["C", "2i", 0.1591, 0.8171, 0.3108], ["C", "2i", 0.2875, 0.3359, 0.2182], ["C", "2i", 0.3222, 0.3109, 0.3691], ["C", "2i", 0.4286, 0.2575, 0.1127], ["H", "2i", -0.0224, 0.1593, 0.411], ["H", "2i", 0.0881, 0.6343, 0.5597], ["H", "2i", 0.1306, 0.8391, 0.2007], ["H", "2i", 0.178, 0.3393, 0.6486], ["H", "2i", 0.2388, 0.9279, 0.3476], ["H", "2i", 0.2538, 0.1339, 0.617], ["H", "2i", 0.3133, 0.7204, 0.3194], ["H", "2i", 0.3971, 0.4234, 0.4063], ["H", "2i", 0.4769, 0.2162, 0.3854], ["N", "2i", 0.0965, 0.444, 0.173], ["S", "2i", 0.3222, 0.3208, 0.9536], ["Br", "2i", 0.2959, 0.9, 0.8722]], "relaxed_in": "r²SCAN+rVV10", "starting_structure": "a measured one from the Crystallography Open Database"}, "values": {"filled_shells": {"C 2p": {"electrons_per_atom": 2.9, "centre_eV": -4.97, "lower_mark_eV": -9.1, "upper_mark_eV": -2.1}, "H 1s": {"electrons_per_atom": 0.7, "centre_eV": -4.99, "lower_mark_eV": -10.1, "upper_mark_eV": -2.6}, "N 2p": {"electrons_per_atom": 3.5, "centre_eV": -3.89, "lower_mark_eV": -9.2, "upper_mark_eV": -1.6}, "S 3p": {"electrons_per_atom": 3.7, "centre_eV": -3.95, "lower_mark_eV": -8.1, "upper_mark_eV": -1.6}, "Br 4p": {"electrons_per_atom": 5.0, "centre_eV": -3.15, "lower_mark_eV": -6.5, "upper_mark_eV": -1.3}}, "shares_within_0.3_eV_of_the_valence_band_top_percent": {"C 2p": 64, "Br 4p": 18, "S 3p": 8, "N 2p": 7, "H 1s": 2, "the rest": 2}, "shares_within_0.3_eV_of_the_conduction_band_bottom_percent": {"C 2p": 44, "N 2p": 25, "S 3p": 23, "Br 4p": 3, "the rest": 5}, "shares_of_the_highest_filled_state_percent": {"C 2p": 63, "Br 4p": 19, "S 3p": 9, "N 2p": 6, "H 1s": 2, "the rest": 1}, "shares_of_the_lowest_empty_state_percent": {"C 2p": 45, "S 3p": 23, "N 2p": 21, "Br 4p": 4, "H 1s": 1, "the rest": 6}}, "ground_state": {"method": "r²SCAN+rVV10", "program": "our DFT code", "energy_above_hull_meV_per_atom": 215, "magnetic_order": "none"}, "notes_on_the_results": {"notes": ["What a shell has below the lowest energy that is counted, as in the 2s bands of N, O and F, is left out, so its count can be short. That limit may run through a band here, so the marks and centres of H 1s may depend on it.", "The remaining notes are on the crystal's structure and ground state.", "Its volume ends 7% smaller than in the measured structure from which it began. The calculation leaves out thermal and zero-point expansion."]}, "run_times": {"this_property": ["Our DFT code, r²SCAN+rVV10 single point with density of states (38 atoms, 45 k-points, 462-point k-mesh for the density of states): 51 s on 16 vCPUs (AMD EPYC)."]}}